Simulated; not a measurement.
{"formula": "Al2BiAs", "space_group": "I-42d", "property": "surface energy and band edges", "of": {"face": "(1 1 0)", "termination": "Al, with BiAs at 0.15 Å beneath it as cut"}, "method": {"name": "r²SCAN+rVV10 on a slab, with HSE06 for the band edges that are marked so", "program": "dft", "known_error": "In our tests on ten faces, ionisation energies were on average 0.4 eV off in HSE06 and 0.8 in r²SCAN, and up to 1.1 and 1.7 too low (MgO), and seven faces' affinities 0.3 and 0.4 eV off on average, and up to 0.9 and 1.2; the surface energy is untested."}, "notes": ["The band edges are the crystal's own, and leave out the face's states in the gap.", "The cut breaks 4.0 Al–As (2.48 Å) and 4.0 Al–Bi (2.72 Å) bonds per nm², for the two new faces together.", "The slab is bare and stoichiometric. A learned potential (PET-OMat) chose its cut and starting positions, from which r²SCAN+rVV10 relaxed it, with its middle held. A reconstruction may have been missed.", "The remaining notes are on the crystal's structure and ground state.", "Without spin–orbit coupling, the gap in r²SCAN+rVV10 of a compound of Pb, Bi or Po can be far wider than the real one, as it is in PbTe and Bi₂Te₃.", "With spin–orbit coupling a gap in r²SCAN+rVV10 is usually too narrow, so it needn't be nearer the real one than the gap without."], "values": {"surface_energy_J_per_m2": 0.73, "ionisation_energy_eV": 4.92, "electron_affinity_eV": 3.71, "ionisation_energy_hse06_eV": 5.04, "electron_affinity_hse06_eV": 3.64, "gap_at_face_eV": 0.83, "empty_surface_states_below_conduction_bottom_eV": 0.38, "tensile_surface_stress_averaged_over_directions_N_per_m": 0.6, "outer_atoms_move_out_from_slab_middle_A": {"Al": -0.59}}, "structure": {"cell": {"a": 6.004, "c": 11.914}, "sites": [["Al", "8d", 0.2852, 0.25, 0.125], ["Bi", "4a", 0, 0, 0], ["As", "4b", 0, 0, 0.5]], "relaxed_in": "r²SCAN+rVV10", "starting_structure": "a calculated one from the Alexandria database", "slab": {"atoms": 40, "thickness_A": 21.2, "surface_cell": {"a": 7.32, "b": 7.31, "gamma": 109.0}}}, "ground_state": {"method": "r²SCAN+rVV10", "program": "dft", "energy_above_hull_meV_per_atom": 44, "magnetic_order": "none"}, "notes_on_the_results": {"notes": ["The values leave out spin–orbit coupling, which takes the crystal's gap from 1.21 to 0.91 eV, and can move both band edges."]}, "run_times": {"this_property": ["The learned potential PET-OMat, first guess at the structure, which DFT may not use (8 atoms): 11 s on 4 vCPUs (AMD EPYC).", "The learned potential PET-OMat, screening and relaxations of candidate slabs, 4 runs (at most 128 atoms): from 48 s (1 face) to 6.0 min (13 faces) on 16 vCPUs (AMD EPYC), summing to 9.3 min.", "r²SCAN+rVV10 relaxation in a fixed cell, 8 runs (cell with vacuum): from 18 s (24 atoms, 9 k-points, 4 steps) to 1.9 min (64 atoms, 8 k-points, 10 steps) on 16 vCPUs (AMD EPYC), summing to 7.3 min.", "r²SCAN+rVV10 single point, 8 runs: from 8 s (8 atoms, 54 k-points) to 34 s (24 atoms, 9 k-points, cell with vacuum) on 4 vCPUs (AMD EPYC), summing to 2.7 min.", "r²SCAN+rVV10 single point, 15 runs: from 16 s (24 atoms, 25 k-points, cell with vacuum) to 3.1 min (64 atoms, 45 k-points, cell with vacuum) on 16 vCPUs (AMD EPYC), summing to 11 min.", "r²SCAN+rVV10 single point with band energies, 4 runs (cell with vacuum): from 37 s (32 atoms, 25 k-points, bands at 16 k-points) to 2.1 min (64 atoms, 15 k-points, bands at 17 k-points) on 16 vCPUs (AMD EPYC), summing to 5.0 min.", "r²SCAN+rVV10 single point with band energies, 2 runs (8 atoms, bands at 1 k-point): 7 s (75 k-points) and 7 s (32 k-points) on 4 vCPUs (AMD EPYC).", "HSE06 single point with band energies (8 atoms, 75 k-points, bands at 4 k-points): 27 s on 16 vCPUs (AMD EPYC).", "HSE06 single point, 4 runs (cell with vacuum): from 40 s (24 atoms, 9 k-points) to 2.6 min (48 atoms, 6 k-points) on 16 vCPUs (AMD EPYC), summing to 6.5 min.", "Together these used 11 vCPU-hours.", "These runs were for 5 cuts of its faces together."]}}